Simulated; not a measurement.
{"formula": "Sc6C2S", "space_group": "P-31m", "property": "electric field gradients and quadrupole couplings", "method": {"name": "r²SCAN", "program": "dft", "known_error": "In our tests on 74 crystals, none a known magnet or with a U, 83 quadrupole couplings lay typically 10% from the measured ones, but small ones can be far off, and in four salts with nearly degenerate d orbitals Fe's Mössbauer splittings were mostly 1.6 to 3 times too large."}, "notes": ["The gradients are for atoms at rest. Vzz is the tensor's principal value of largest size. A coupling is the size of eQVzz/h, for the isotope's tabulated quadrupole moment Q (Stone, IAEA, INDC(NDS)-0833, 2021).", "The gradients are those of the magnetic state, whose order, uneven filling of the orbitals or slight distortion can give a site a gradient or an asymmetry that the structure's symmetry forbids. Where it makes a site's atoms differ, the largest is given. An NQR line leaves out the hyperfine field of that order, which would split it."], "caution": "Some of these results are doubtful; see the notes after them.", "structure": {"cell": {"a": 5.929, "c": 5.611}, "sites": [["Sc", "6k", 0.3644, 0, 0.2314], ["C", "2c", "1/3", "2/3", 0], ["S", "1a", 0, 0, 0]], "relaxed_in": "r²SCAN", "starting_structure": "a calculated one from the Alexandria database"}, "values": {"sites": {"Sc": {"Vzz_1e21_V_per_m2": 3.1, "asymmetry": 0.53, "Vzz_axis": "at 80° to its shortest bond (to C)", "isotope": "45Sc", "quadrupole_coupling_size_MHz": 16.5, "highest_NQR_line_MHz": 3.43}, "C": {"Vzz_1e21_V_per_m2": 0.1, "asymmetry": 0.0}, "S": {"Vzz_1e21_V_per_m2": 1.66, "asymmetry": 0.0, "isotope": "33S", "quadrupole_coupling_size_MHz": 2.78, "highest_NQR_line_MHz": 1.39}}}, "ground_state": {"method": "r²SCAN", "program": "dft", "energy_above_hull_meV_per_atom": 50, "magnetic_order": "antiferromagnetic"}, "notes_on_the_results": {"notes": ["At C and S, a coarser mesh of k-points may change the gradient by up to a quarter, or by 0.04 × 10²¹ V/m² where it is small.", "The remaining notes are on the crystal's structure and ground state.", "Only some starts reach its moments, and DFT often gives such a metal moments that the real one lacks, so this one's may not be real."]}, "run_times": {"this_property": ["r²SCAN single point with electric field gradients, 2 runs (9 atoms, spin-polarised): 57 s (1,200 k-points) and 1.8 min (2,940 k-points) on 16 vCPUs (AMD EPYC)."]}}